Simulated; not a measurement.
{"formula": "Zr6RhPt", "space_group": "I4/mmm", "property": "relaxed structure and formation energy", "method": {"name": "r²SCAN", "program": "dft", "known_error": "On alloys and other crystals with few anions or none in our tests, it missed measured formation enthalpies by 0.05 eV per atom and volumes by 1.5% on average. Its competing phases and elements may have used any of our builds. Put on one zero, their energies agreed within 0.13 meV per atom in nine of ten, but about one magnetic run in fifty ended in another state."}, "notes": ["A learned potential took the relaxation's first steps, and DFT finished it. No distortion of lower symmetry was looked for, except any that an order of spins or orbitals brings, so the crystal may be unstable against one.", "The values with spin–orbit coupling rest on a further run, with no atom moved. All the others leave it out.", "The hull is built from a list of measured and predicted phases of these elements, in the same method. Most of those were relaxed by a learned potential and then loosely by DFT, which in a few left the potential's cell as it was.", "In our tests the cohesive energies of 22 transition metals missed by 0.4 eV per atom on average, and a compound carries its elements' errors in proportion.", "The states at the Fermi level are averaged over about 0.1 eV.", "A label such as Zr1 counts that element's sites, in the structure's order.", "The formation energy is relative to ω-Zr (lower in r²SCAN than its usual form), fcc Rh and fcc Pt.", "Our list of phases has no other structure of this formula, so none was compared."], "values": {"formation_energy_eV_per_atom": -0.494, "energy_above_hull_meV_per_atom": 43, "cohesive_energy_eV_per_atom": 6.15, "band_gap_eV": 0.0, "states_at_fermi_level_per_eV_per_atom": 0.77, "unenhanced_sommerfeld_coefficient_mJ_per_K2_per_mol_of_atoms": 1.81, "density_g_per_cm3": 8.58, "volume_Å3_per_atom": 20.46, "magnetic_order": "none", "formation_energy_with_spin_orbit_eV_per_atom": -0.49, "band_gap_with_spin_orbit_eV": 0.0, "states_at_fermi_level_with_spin_orbit_per_eV_per_atom": 0.78, "dimensions_of_bonding": 3, "is_polar": false, "nearest_neighbours_Å": {"Zr–Pt": 2.86, "Zr–Rh": 2.86, "Zr–Zr": 3.12}, "neighbours": {"Zr1": "12 Zr (4 at 3.12, 4 at 3.13 and 4 at 3.34 Å)", "Zr2": "2 Rh at 2.86 Å, 2 Pt at 2.86 Å and 9 Zr at 3.12 to 3.34 Å", "Rh": "8 Zr at 2.86 Å and 4 Pt at 3.34 Å", "Pt": "8 Zr at 2.86 Å and 4 Rh at 3.34 Å"}, "lowest_mixture_of_other_formulas": [{"formula": "Zr3Pt", "space_group": "I-42m", "share_of_atoms": 0.5, "formation_energy_eV_per_atom": -0.63, "structure_is_from": "our own calculations"}, {"formula": "Zr7Rh3", "space_group": "P6_3mc", "share_of_atoms": 0.417, "formation_energy_eV_per_atom": -0.532, "structure_is_from": "Alexandria"}, {"formula": "Zr", "share_of_atoms": 0.083}], "energy_above_that_mixture_meV_per_atom": 43}, "structure": {"cell": {"a": 4.723, "c": 14.673}, "sites": [["Zr", "4e", 0, 0, 0.2492], ["Zr", "8g", 0, 0.5, 0.1104], ["Rh", "2a", 0, 0, 0], ["Pt", "2b", 0, 0, 0.5]], "relaxed_in": "r²SCAN", "before_relaxation": {"source": "a calculated one from the Alexandria database", "space_group": "I4/mmm", "cell": {"a": 4.742, "c": 14.676}, "sites": [["Zr", "4e", 0, 0, 0.2494], ["Zr", "8g", 0, 0.5, 0.1115], ["Rh", "2a", 0, 0, 0], ["Pt", "2b", 0, 0, 0.5]]}}, "notes_on_the_results": {"notes": ["No lower state came from starting with parallel or opposed spins."]}, "run_times": {"relaxation_and_ground_state": ["The learned potential PET-MAD, first guess at the structure, which DFT may not use (8 atoms): 9 s on 4 vCPUs (AMD EPYC).", "r²SCAN single point, 12 runs (8 atoms): from 9 s (75 k-points, spin-polarised) to 31 s (243 k-points, spin-polarised, light settings) on 4 vCPUs (AMD EPYC), summing to 3.5 min.", "r²SCAN relaxation (8 atoms, 243 k-points, 6 steps): 15 s on 4 vCPUs (AMD EPYC).", "r²SCAN single point with band energies (8 atoms, 288 k-points, bands at 128 k-points): 17 s on 4 vCPUs (AMD EPYC).", "r²SCAN single point with density of states (8 atoms, 147 k-points, 1,176-point k-mesh for the density of states): 15 s on 4 vCPUs (AMD EPYC).", "r²SCAN+SOC single point with density of states (8 atoms, 147 k-points, 1,176-point k-mesh for the density of states): 20 s on 16 vCPUs (AMD EPYC).", "Together these used 23 vCPU-minutes."]}}